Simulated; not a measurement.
{"formula": "Mg2TiO4", "space_group": "Fd-3m", "property": "phonon spectrum", "method": {"name": "harmonic phonons by finite displacements in r²SCAN", "program": "The DFT code for the forces and phonopy 4.13 for the interpolation, with our own scripts for the force constants and sums", "known_error": "In our tests of r²SCAN on insulators without moments, the highest optical frequency at Γ, without any longitudinal shift, was typically 1.3% from the measured one (91 crystals) and the entropy at 298 K 1.2% (62), with nine in ten within about 6 and 4%, but one soft polar mode was 30% too low."}, "notes": ["The force constants are from frozen waves at 8 distinct wavevectors, on a superlattice that is at least 23 Å across.", "The LO–TO splitting is from Born charges and ε∞ found by perturbation theory with r²SCAN.", "The optical frequencies at Γ are without the shift of the longitudinal modes.", "The sums over the modes are given whether or not the crystal survives to each temperature, and leave out anharmonicity and thermal expansion.", "An instability between the calculated wavevectors could be missed, as could a weak one to a uniform strain.", "The Debye temperature is that of a Debye spectrum with the same mean frequency, and can lie far from the usual one, which rests on the sound waves.", "The dispersion's lines are in the reciprocal axes of the conventional cell, and run from Γ up to the wave that doubles the primitive cell. At ζ = 0 the longitudinal modes have their shift for that direction.", "The remaining notes are on the crystal's structure and ground state.", "In a wide-gap oxide of Ti, V, Nb, Ta, Mo or W, the gap in r²SCAN is typically 0 to 15% below the measured edge of absorption, by our tests."], "structure": {"origin_choice": 2, "cell": {"a": 8.378}, "sites": [["Mg", "16c", 0, 0, 0], ["Ti", "8b", 0.375, 0.375, 0.375], ["O", "32e", 0.2482, 0.2482, 0.2482]], "relaxed_in": "r²SCAN", "starting_structure": "a calculated one from the Open Quantum Materials Database"}, "values": {"has_imaginary_modes": false, "highest_frequency_cm-1": 833, "optical_frequencies_at_gamma_cm-1": [208, 208, 208, 218, 218, 218, 263, 263, 263, 307, 307, 307, 334, 334, 334, 334, 389, 389, 389, 403, 403, 403, 422, 422, 422, 496, 496, 507, 507, 507, 527, 636, 636, 636, 652, 652, 652, 762, 781], "highest_longitudinal_frequency_at_gamma_cm-1": 833, "frequencies_at_zone_boundary_cm-1": {"L": [148, 148, 153, 153, 194, 233, 233, 238, 270, 299, 299, 305, 322, 322, 330, 330, 344, 347, 368, 368, 380, 399, 399, 400, 400, 408, 408, 446, 456, 467, 467, 480, 480, 564, 647, 647, 651, 651, 713, 738, 782, 828], "X": [175, 175, 190, 190, 203, 203, 254, 254, 284, 284, 290, 290, 318, 318, 324, 324, 339, 339, 386, 386, 397, 397, 406, 406, 417, 417, 447, 447, 452, 452, 457, 457, 471, 471, 625, 625, 682, 682, 744, 744, 799, 799]}, "dispersion_cm-1": {"(ζ, 0, 0)": {"ζ = 0": [0, 0, 0, 208, 208, 208, 218, 218, 218, 263, 263, 263, 307, 307, 307, 334, 334, 334, 334, 389, 389, 403, 403, 403, 420, 422, 422, 496, 496, 502, 507, 507, 507, 527, 636, 636, 636, 652, 652, 762, 781, 833], "ζ = 1/2": [102, 102, 165, 203, 203, 219, 219, 224, 237, 267, 267, 287, 307, 326, 331, 343, 343, 358, 367, 378, 378, 401, 401, 409, 409, 418, 427, 453, 473, 476, 482, 482, 484, 513, 631, 631, 669, 669, 696, 765, 773, 826], "ζ = 1": [175, 175, 190, 190, 203, 203, 254, 254, 284, 284, 290, 290, 318, 318, 324, 324, 339, 339, 386, 386, 397, 397, 406, 406, 417, 417, 447, 447, 452, 452, 457, 457, 471, 471, 625, 625, 682, 682, 744, 744, 799, 799]}, "(ζ, ζ, 0)": {"ζ = 0": [0, 0, 0, 208, 208, 208, 218, 218, 218, 263, 263, 263, 307, 307, 307, 334, 334, 334, 334, 389, 389, 403, 403, 403, 420, 422, 422, 496, 496, 502, 507, 507, 507, 527, 636, 636, 636, 652, 652, 762, 781, 833], "ζ = 1/2": [123, 146, 188, 202, 203, 222, 229, 236, 254, 257, 262, 312, 329, 332, 339, 351, 352, 353, 358, 375, 378, 388, 393, 398, 403, 417, 428, 429, 460, 461, 474, 486, 486, 526, 637, 638, 659, 662, 723, 761, 770, 822], "ζ = 1": [175, 175, 190, 190, 203, 203, 254, 254, 284, 284, 290, 290, 318, 318, 324, 324, 339, 339, 386, 386, 397, 397, 406, 406, 417, 417, 447, 447, 452, 452, 457, 457, 471, 471, 625, 625, 682, 682, 744, 744, 799, 799]}, "(ζ, ζ, ζ)": {"ζ = 0": [0, 0, 0, 208, 208, 208, 218, 218, 218, 263, 263, 263, 307, 307, 307, 334, 334, 334, 334, 389, 389, 403, 403, 403, 420, 422, 422, 496, 496, 502, 507, 507, 507, 527, 636, 636, 636, 652, 652, 762, 781, 833], "ζ = 1/4": [80, 80, 154, 198, 198, 200, 229, 229, 232, 265, 265, 294, 320, 320, 324, 339, 339, 350, 350, 384, 384, 395, 404, 407, 407, 415, 415, 451, 480, 482, 482, 496, 496, 555, 641, 641, 653, 653, 672, 759, 779, 830], "ζ = 1/2": [148, 148, 153, 153, 194, 233, 233, 238, 270, 299, 299, 305, 322, 322, 330, 330, 344, 347, 368, 368, 380, 399, 399, 400, 400, 408, 408, 446, 456, 467, 467, 480, 480, 564, 647, 647, 651, 651, 713, 738, 782, 828]}}, "density_of_states": {"bin_width_cm-1": 50, "percent_of_modes": [0, 1, 2, 6, 11, 7, 13, 14, 12, 12, 2, 0, 5, 5, 2, 4, 2]}, "mean_frequency_cm-1": 410, "mean_frequency_by_element_cm-1": {"Mg": 339, "Ti": 373, "O": 455}, "debye_temperature_of_the_mean_frequency_K": 786, "widest_gap_cm-1": 61, "branch_groups": [{"branches": 34, "range_cm-1": [0, 564], "kinetic_energy_percent": {"O": 53, "Mg": 35, "Ti": 12}}, {"branches": 8, "range_cm-1": [625, 833], "kinetic_energy_percent": {"O": 75, "Ti": 23}}], "zero_point_energy_meV_per_atom": 76.2, "vibrational_free_energy_meV_per_atom": {"50 K": 76, "100 K": 76, "200 K": 71, "298 K": 59, "600 K": -10, "1000 K": -157}, "vibrational_entropy_J_per_K_mol_atoms": {"50 K": 0.3, "100 K": 1.9, "200 K": 8.1, "298 K": 14.4, "600 K": 28.9, "1000 K": 40.9}, "isochoric_heat_capacity_J_per_K_mol_atoms": {"50 K": 0.8, "100 K": 4.9, "200 K": 13.3, "298 K": 18.0, "600 K": 22.8, "1000 K": 24.1}, "isochoric_specific_heat_at_298_K_J_per_g_K": 0.785, "mean_on_site_force_constant_N_per_m": {"Mg": 182, "Ti": 528, "O": 224}, "rms_displacement_along_one_axis_at_298_K_Å": {"Mg": 0.068, "Ti": 0.057, "O": 0.07}, "rms_displacement_along_one_axis_at_0_K_Å": {"Mg": 0.048, "Ti": 0.036, "O": 0.053}}, "measured": ["Measured: heat capacity 129 J/(mol K), or 18.4 J/(K·mol of atoms) (298 K).", "Measured: heat capacity 30.75 cal/(mol K) (298 K).", "Measured: heat capacity 30.75 cal/(mol K), or 18.38 J/(K·mol of atoms) (298 K).", "Measured on Mg2TiO4 (alloy, Fd-3m): highest zone-centre phonon 728 cm⁻¹ (Raman spectroscopy).", "Measured: standard entropy 103.76 J/(mol K) (298 K).", "Measured: standard entropy 115 J/(mol K) (298 K).", "Measured: standard entropy 115 J/(mol K), or 16.43 J/(K·mol of atoms) (298 K)."], "ground_state": {"method": "r²SCAN", "program": "dft", "energy_above_hull_meV_per_atom": 0, "magnetic_order": "none"}, "notes_on_the_results": {"notes": ["The zone's boundary is listed only where a wave doubles the cell. The softest mode there has 40% of its kinetic energy on O, 37% on Mg and 23% on Ti, and moves the atoms mostly across the wavevector. Mg moves furthest."]}, "run_times": {"this_property": ["r²SCAN single point, 15 runs: from 9 s (14 atoms, 4×4×4 k-mesh) to 37 s (28 atoms, 32 k-points) on 4 vCPUs (AMD EPYC), summing to 6.2 min.", "r²SCAN single point, 33 runs (56 atoms, 16 k-points): 15 to 26 s each on 16 vCPUs (AMD EPYC), summing to 11 min.", "r²SCAN DFPT permittivity and Born charges with their ground state (14 atoms, 4×4×4 k-mesh, further k-points of its own for the field's response): 15 s on 4 vCPUs (AMD EPYC).", "phonopy, phonon spectrum and thermal properties from given force constants (14 atoms): 4 s on 4 vCPUs (AMD EPYC).", "phonopy, phonon density of states from given force constants (14 atoms): 5 s on 4 vCPUs (AMD EPYC).", "phonopy, phonon dispersion from given force constants (14 atoms): 2 s on 4 vCPUs (AMD EPYC).", "Together these used 3.3 vCPU-hours."]}}